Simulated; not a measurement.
{"formula": "ZnV2O6", "space_group": "P-1", "property": "band gap", "method": {"name": "HSE06, without phonons or spin–orbit coupling, but for the values that name the coupling", "program": "dft", "known_error": "In our tests on 25 oxides of early transition metals to which it gave 2 to 4 eV, HSE06 missed the measured gap, mostly an edge of absorption, by 0.4 eV on average, and was usually too wide."}, "notes": ["Coordinates of k are in the reciprocal axes of the conventional cell."], "structure": {"cell": {"a": 4.829, "b": 7.187, "c": 8.883, "alpha": 102.28, "beta": 90.15, "gamma": 93.1}, "sites": [["Zn", "1a", 0, 0, 0], ["Zn", "2i", 0.0208, 0.023, 0.6688], ["V", "2i", 0.1233, 0.5836, 0.7632], ["V", "2i", 0.4552, 0.7126, 0.1064], ["V", "2i", 0.4575, 0.7132, 0.471], ["O", "2i", 0.1074, 0.8222, 0.8003], ["O", "2i", 0.1687, 0.8431, 0.1407], ["O", "2i", 0.1714, 0.8452, 0.4821], ["O", "2i", 0.1936, 0.521, 0.2534], ["O", "2i", 0.3018, 0.5286, 0.9228], ["O", "2i", 0.301, 0.5264, 0.5856], ["O", "2i", 0.3459, 0.1666, 0.3936], ["O", "2i", 0.3493, 0.1651, 0.9878], ["O", "2i", 0.3722, 0.2205, 0.7013]], "relaxed_in": "r²SCAN", "starting_structure": "a calculated one from the Open Quantum Materials Database"}, "values": {"band_gap_eV": 3.67, "gap_type": "indirect", "valence_top_at": "zone-boundary point k = (0, 0.5, 0)", "conduction_bottom_at": "zone-boundary point k = (0.5, 0, 0)", "least_direct_gap_eV": 3.85, "least_direct_gap_at": "zone-boundary point k = (0.5, 0, 0)", "band_gap_with_spin_orbit_eV": 3.67}, "measured": ["Measured on ZnV2O6 (C2/m): band gap 2.09 eV (powder, diffuse reflectance).", "Measured on ZnV2O6 (C2/m): smallest direct gap 2.6 eV (powder, diffuse reflectance)."], "ground_state": {"method": "r²SCAN", "program": "dft", "energy_above_hull_meV_per_atom": 9, "band_gap_eV": 2.46, "magnetic_order": "none"}, "notes_on_the_results": {"notes": ["Spin–orbit coupling doesn't change the gap in r²SCAN on this structure, and so is taken not to change HSE06's."]}, "run_times": {"this_property": ["HSE06 single point with band energies (27 atoms, 40 k-points, bands at 4 k-points): 52 s on 16 vCPUs (AMD EPYC).", "r²SCAN+SOC single point with band energies (27 atoms, 36 k-points, with a search for the band edges over many further k-points): 32 s on 16 vCPUs (AMD EPYC).", "Together these used 22 vCPU-minutes.", "Of these, the runs added for a study of the band edges with spin–orbit coupling (methods run: r²SCAN+SOC) used 8.5 vCPU-minutes.", "A calculation may also rest on runs that weren't added for it."]}}